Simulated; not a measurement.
{"fragment": "SiClCH3", "formula": "SiCH3Cl", "face": "Ti₅Si₃(0001)", "about": "Part of a network of reactions for the thermal atomic layer deposition of Ti5Si3 on itself. The slab was cut from the crystal at rev-vdW-DF2's lattice (a = 7.444, c = 5.105 Å), and is 7.7 Å thick, with its lowest 53% of atoms held and Si and Ti outermost. In rev-vdW-DF2 it had the lowest surface energy of 13 endings of 3 low-index faces that aren't polar, each in its smallest cell, at chemical potentials midway between those of the film's equilibria with its two neighbouring solids. It's a magnet in rev-vdW-DF2, with up to 0.3 μB on an atom, and the learned potentials that proposed its structures take no spin. In rev-vdW-DF2's tests of this slab with Cl, CO and an adatom, a finer k-mesh than the energies' moved an energy of adsorption by up to 0.005 eV (0.2%), and more held layers by 0.08 eV (3.8%), where the percentages are of those energies' mean size. The moments lie in the slab's held underside, and the calculated crystal has none. They vary by a few μB a cell with the method and the k-mesh, at little cost in energy. r²SCAN+rVV10 would make the clean slab a stronger magnet, and 10 meV an atom lower than without spin, but that state isn't used.", "method": "Plane-wave PAW DFT. rev-vdW-DF2 made the structures and vibrations, from starts that learned potentials proposed, and r²SCAN+rVV10, optB88-vdW and RPBE are single points on those structures. optB88-vdW is close kin to rev-vdW-DF2, so their agreement shows little, and RPBE has no dispersion, so it binds large fragments too weakly. A star marks what is adsorbed. Each fragment is alone in its cell on a clean face, where a film that grows is crowded and rough. Energies are electronic, with no zero-point energy unless they say so. The slab is Ti54Si36, with its lowest 48 atoms held, in a cell of 1.44 nm² by 25 Å, with a dipole correction. Its k-mesh is 2×2 shifted for structures and 3×3 shifted for energies, which are extrapolated from a Gaussian smearing of 0.2 eV. Each energy had a search for lower electronic states. rev-vdW-DF2's also tested for a magnet, and the other methods have spin only where it found one. Free molecules and solids were relaxed in rev-vdW-DF2 too, in cells and meshes of their own, and each method has one cutoff for them and the slab. Atoms count as bonded within 1.22 times the sum of their covalent radii plus 0.1 Å, and hollows of different stacking aren't told apart. Wavenumbers are with the slab held still, so by the reduced mass the stretch of a bond to one of its atoms is too low, by up to about half where that atom is much the lighter.", "search": "The learned potential PET-MAD relaxed 112 starts, which were made by docking it at random sites. It then tried 64 changes to the lowest. Another learned potential relaxed 144 more starts. DFT relaxed 3 of the proposed structures.", "known_errors": ["Against 9 binding energies of H, O and small molecules on Ru, Rh and Ir, derived from measurements, the mean absolute error was 0.33 eV (29% of the mean size) in rev-vdW-DF2, 0.49 (43%) in r²SCAN+rVV10, 0.33 (29%) in optB88-vdW and 0.29 (25%) in RPBE. In rev-vdW-DF2, all of them were too strong. RPBE's error is mostly that of NH₃ and two alkanes, which it binds too weakly or not at all. In rev-vdW-DF2, 7 differences between them of over 0.2 eV (0.61 on average) were 25% off, and 100% had the right sign. So rev-vdW-DF2 missed our pass mark (0.2 eV and 25%, with differences under 50% off and 85% right in sign). Trends between faces are barely tested. No measured case had a halogen, a precursor or a large ligand, or was on Mo or a compound.", "A random 75 early fragments were searched again, about three times as hard and from another seed. In rev-vdW-DF2 that found a state over 0.1 eV lower (3% of a mean formation energy) in 6 of them, by at most 0.8 eV. The larger ones among them had had about 50 to 65 starts on PET-MAD, where later ones have 112."], "first_starts_that_became_something_else_on_PET-MAD": {"SiCH3* + Cl*": 44}, "formation_energy_eV": {"reaction": "CH4(g) + SiH4(g) + HCl(g) → SiClCH3* + 3 H2(g)", "rev-vdW-DF2": -2.37, "r²SCAN+rVV10": -2.38, "optB88-vdW": -2.32, "RPBE": -1.24, "range": "1.14 eV, 55% of their mean size (0.06 eV without RPBE)", "signs": "agree"}, "in_rev-vdW-DF2": {"bonded": "C to 1 Ti; H to 1 Ti; Si to 3 Ti; Cl to 1 Ti", "bonds_to_the_slab_Å": {"C1–Ti(s)": [2.61], "H3–Ti(s)": [2.1], "Si5–Ti(s)": [2.43, 2.63, 2.78], "Cl6–Ti(s)": [2.44]}, "own_bonds_Å": {"C1–H2": 1.1, "C1–H3": 1.13, "C1–H4": 1.1, "C1–Si5": 1.92, "Si5–Cl6": 2.34}, "bader_charge_e": -0.94, "bader_charges_e": {"C1": -0.73, "H2": 0.05, "H3": -0.05, "H4": 0.04, "Si5": 0.44, "Cl6": -0.69}, "work_function_eV": {"clean": 4.54, "with_it": 4.57}, "d_band_centre_of_the_bonded_atoms_when_clean_eV": 0.95, "moment_of_the_cell_μB": {"clean": 2.07, "with_it": 2.84}, "largest_move_of_a_slab_atom_Å": 0.2, "wavenumbers_cm-1": "93 113 148 176 199 212 244 263 293 632 735 775 1292 1308 1422 2593 2968 3033", "poses_and_their_eV_above_it_on_the_structures_mesh": [["C to 1 Ti; H to 1 Ti; Si to 3 Ti; Cl to 1 Ti", 0.0], ["Si to 1 Si and 2 Ti; Cl to 1 Ti", 0.61]], "structure_Å": "C1 0.00 0.00 2.47; H2 0.84 0.08 3.17; H3 0.28 -0.88 1.82; H4 -0.90 -0.34 3.01; Si5 -0.32 1.73 1.70; Cl6 1.67 2.72 2.43; Ti(s) 0.12 -0.12 -0.13; Ti(s) -1.55 2.70 -0.15; Ti(s) 1.67 2.65 -0.01"}, "doubts": ["Some of these results are doubtful; see the notes after them."], "notes_on_the_results": {"doubts": ["It has no spin in r²SCAN+rVV10, which would make the slab a stronger magnet. Its energy includes rev-vdW-DF2's change with spin less the clean slab's, of -0.01 eV.", "It had the program's warning on its electronic state: unconfirmed state.", "In DFT 1 of its 3 starts didn't stay whole, and the lowest of those became SiCH3* + Cl*, so this minimum may be a high and short-lived one, whose energy is no guide to how strongly the face binds it."]}, "run_times": ["a search for a fragment's poses with the learned potential PET-MAD (96 atoms): 1,047 s on 16 vCPUs (Intel Xeon).", "relaxations with a learned potential, and not DFT (96 atoms): 32 s on one shared H100.", "rev-vdW-DF2 relaxation of a slab, 4 runs (90 to 96 atoms): 360 to 1,840 s each on 16 vCPUs (AMD EPYC, Intel Xeon).", "rev-vdW-DF2 single point on a slab, with a search for lower electronic states, 5 runs (90 to 96 atoms): 38 to 9,352 s each on 16 vCPUs (AMD EPYC, Intel Xeon).", "r²SCAN+rVV10 single point on a slab, with a search for lower electronic states, 2 runs (90 to 96 atoms): 334 to 351 s each on 16 vCPUs (Intel Xeon).", "optB88-vdW single point on a slab, with a search for lower electronic states, 2 runs (90 to 96 atoms): 828 to 889 s each on 16 vCPUs (AMD EPYC).", "RPBE single point on a slab, with a search for lower electronic states, 2 runs (90 to 96 atoms): 835 to 1,175 s each on 16 vCPUs (AMD EPYC).", "rev-vdW-DF2 force constants of an adsorbate by finite differences in the DFT code (96 atoms): 1,719 s on 16 vCPUs (Intel Xeon)."]}